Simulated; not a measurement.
{"formula": "SmFe2Ge2", "space_group": "I4/mmm", "property": "Bader charges", "method": {"name": "r²SCAN, with Bader's analysis of the density", "program": "our DFT code", "known_error": "In our tests on ten compounds of lanthanides with 4f in the core, our DFT code's charge on the lanthanide was 0.03 to 0.08 e higher than VASP's, and no other element's differed by more."}, "notes": ["A Bader charge is not an oxidation state: in a salt it's usually smaller, and in an alloy it also counts how the atoms share the space.", "Our own script averages the atoms' charges, and gives any maximum of the density on a bond between two like atoms of a non-metal or metalloid to those atoms.", "Electrons between the atoms, as in an electride, count as an atom's unless the density has a maximum there.", "The remaining notes are on the crystal's structure and ground state.", "Sm is calculated as trivalent, with its 4f electrons held in the core, so their moment and levels are left out. Its PAW file is pslibrary's, regenerated with an added f projector that was set by agreement with VASP.", "r²SCAN can give a metal moments that are too large, or that the real one lacks, and can choose the wrong order."], "values": {"mean_charges_e": {"Sm": 1.52, "Fe": 0.18, "Ge": -0.94}, "mean_basin_volumes_Å3": {"Sm": 18.1, "Fe": 13.8, "Ge": 20.1}}, "structure": {"cell": {"a": 3.968, "c": 10.902}, "sites": [["Sm", "2a", 0, 0, 0], ["Fe", "4d", 0, 0.5, 0.25], ["Ge", "4e", 0, 0, 0.3838]], "relaxed_in": "r²SCAN", "starting_structure": "a calculated one from the Materials Project"}, "ground_state": {"method": "r²SCAN", "program": "our DFT code", "energy_above_hull_meV_per_atom": 0, "magnetic_order_without_4f_moments": "ferromagnetic"}, "run_times": {"this_property": ["Our DFT code, r²SCAN single point with Bader charges (5 atoms, 1,568 k-points, spin-polarised): 48 s on 4 vCPUs (AMD EPYC)."]}}